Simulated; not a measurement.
{"formula": "La5Ir2AgIn2", "space_group": "P4/mbm", "property": "Mössbauer parameters", "of": {"nucleus": "193Ir"}, "method": {"name": "r²SCAN", "program": "dft", "known_error": "These runs use's own PAW data, which differ from the ground state's."}, "notes": ["Spin–orbit coupling is left out, which can move the gradients at and beside Ir and In. In our tests it moved some heavy elements' by next to nothing, and Bi's in Bi₂Se₃ by over half."], "structure": {"cell": {"a": 12.247, "c": 3.839}, "sites": [["La", "2c", 0, 0.5, 0.5], ["La", "8j", 0.0664, 0.2088, 0.5], ["Ir", "4g", 0.361, 0.861, 0], ["Ag", "2a", 0, 0, 0], ["In", "4g", 0.1855, 0.6855, 0]], "relaxed_in": "r²SCAN", "starting_structure": "a calculated one from the Alexandria database"}, "values": {"sites": {"Ir": {"isomer_shift_mm_per_s": 2.9, "quadrupole_splitting_mm_per_s": -4.77, "Vzz_1e21_V_per_m2": -30.7, "asymmetry": 0.23, "Vzz_axis": "at right angles to c (towards a neighbouring In)"}}}, "ground_state": {"method": "r²SCAN", "program": "dft", "energy_above_hull_meV_per_atom": 66, "magnetic_order": "none"}, "notes_on_the_results": {"notes": ["The parameters are for atoms at rest. Velocities are for the γ ray of 73 keV. The splitting has the sign of eQVzz, for the ground level's tabulated quadrupole moment Q of +751 mb (Stone, IAEA, INDC(NDS)-0833, 2021).", "By Löwdin's projections in the DFT code, Ir's d orbitals hold 8.07 electrons, and dxy + dx²−y² − (dxz + dyz)/2 − dz² is −0.02, with z along the axis of Vzz. These counts move charge from anions to cations, so they compare only between sites with like neighbours, and to about 0.03 electron. A positive imbalance makes Vzz more positive, but uneven p orbitals, which aren't counted, often outweigh it.", "The isomer shift is against Ir metal, from the density at the nucleus by a straight line that is fitted to the measured shifts of 7 sites. So few sites make the known error itself unsure, and five of them are complex ions, which we calculated in salts of our own choice."]}, "run_times": {"this_property": ["r²SCAN single point with electric field gradients (20 atoms, 324 k-points): 3.9 min on 4 vCPUs (Intel Xeon).", "r²SCAN single point with electric field gradients on a coarser k-mesh as a check (20 atoms, 144 k-points): 38 s on 4 vCPUs (Intel Xeon).", "r²SCAN single point (20 atoms, 144 k-points): 35 s on 16 vCPUs (Intel Xeon).", "Together these used 28 vCPU-minutes."]}}